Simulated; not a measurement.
{"material": "a (111) superlattice of perovskite SrTiO₃ and BaZrO₃, with 3 and 1 planes of cations in turn, stress-free", "wanted": "its permittivity, soft modes and gap, as a capacitor's dielectric", "series": ["a (111) superlattice of perovskite SrTiO₃ and another oxide, with 3 and 1 planes of cations in turn, stress-free: that oxide changes", "a (hkl) superlattice of perovskite SrTiO₃ and BaZrO₃, with 3 and 1 planes of cations in turn, stress-free: the layers' plane changes", "a (111) superlattice of perovskite SrTiO₃ and BaZrO₃, stress-free: the number of planes of each changes"], "method": "Plane-wave PAW DFT in VASP 6.6.1 (a patched build, r10 and r13), at 0 K and without spin, in a neutral periodic cell, Sr₆Ba₂Ti₆Zr₂O₂₄. It has a cutoff of 600 eV, mostly the GW potentials, a correction for Pulay stress, and 8 k-points, moved a quarter of a step off Γ. The learned potential PET-MAD searched for distortions from 34 shaken starts, and PBEsol relaxed its lowest minimum. Each functional relaxed the atoms and the lattice itself, and went on downhill wherever a vibration at Γ was unstable, alone or with a strain, whose stiffness was taken from the learned potential. So only distortions with this cell's period were tried. Force constants are by central differences: along all 117 directions in PBEsol, and along the soft and polar ones (20 in r²SCAN+rVV10 and 31 in the LDA) in the others, with PBEsol's between the rest. Optical permittivities and Born charges are by perturbation theory, which VASP doesn't have for meta-GGAs. So each permittivity that is labelled r²SCAN+rVV10 has that functional's structure and forces, but PBEsol's optical part and Born charges on that structure. For fields of 1 MV/cm, the atoms are relaxed at fixed strain under the field's forces on their zero-field Born charges, with the symmetry that the field leaves. Gaps are on a finer mesh through Γ. A hybrid's is for the r²SCAN+rVV10 structure, as PBEsol's gap there plus the hybrid's change from it on a coarse mesh. The dielectric-dependent hybrid is PBE0 with its share of exact exchange set to 1 over PBEsol's mean optical permittivity there. In PBEsol the force constants and the relaxations in a field have a real-space grid twice as fine as the structure's, since the force on Zr is sensitive to it.", "definitions": "Permittivities are relative and at fixed strain, for one domain with classical ions at 0 K, and have no part from moving walls, hopping defects or carriers. a, b and c are the conventional axes of the ideal perovskite structure, as this cell deforms them. Where it shears them, values along a, b and c are along the three perpendicular directions that lie nearest to them. A mean is a third of the trace. A numerical range is for every force constant being 0.1 eV/Å² stiffer or softer, and a permittivity is given as over a value where a direction that carries a dipole is too flat to resolve. The permittivity between two fields is the change in electric displacement over the change in field, each applied to the relaxed cell. An axis's soft mode is the lowest transverse vibration that gives at least a tenth of the ions' permittivity along it, or else the one that gives most. Where several give about a tenth, a slight change in the forces can change which that is. A negative frequency is an imaginary one. A polar distortion is one that allows a polarisation which the ions on their ideal sites wouldn't, and may be only a dopant's off-centring. Shifts are from the nearest ideal sites, less the anions' mean shift. Their polarisation has no part from the electrons, and includes that of the atoms that move around a dopant or vacancy, which isn't ferroelectricity. Space groups hold within 0.012 Å, and coordinations are Hoppe's effective ones. A cell's framework is the bonds of the cations on Ti's sites, up to 1.3 times each one's mean length. The cell counts as its phase while it keeps most of the ideal framework's bonds, gains few others, and keeps roughly its shape, so it may be tilted, distorted, or rebuilt around a dopant.", "known_errors": ["Against measurements, where the first method is judged by marks that were set beforehand. In these checks alone, a cell with any polar distortion counts as having a 1/ε of 0, since none of the measured crystals is ferroelectric.", "1/ε of titanates and KTaO₃ at room temperature, in r²SCAN+rVV10, PBEsol and the LDA: 5 values are off by a mean 46%, 61% and 32%, or with signs −43%, −61% and −12% (mark 20%). That misses. Scored again afterwards, with each polar cell's own permittivity: 5 values are off by a mean 36%, 42% and 32%, or with signs −33%, −41% and −12%.", "1/ε of rutile, titanates and BaZrO₃ under 50 K, in r²SCAN+rVV10, PBEsol and the LDA: 6 values are off by a mean 32%, 49% and 31%, or with signs −27%, −49% and −2.7% (mark 20%). That misses.", "1/ε between undoped oxides or their axes, in r²SCAN+rVV10, PBEsol and the LDA: 20 changes are off by 23%, 24% and 26% of their mean size (mark 50%); the sign is right in 20, 20 and 20 of 20 (mark 80%). That passes. Scored again afterwards, with each polar cell's own permittivity: 20 changes are off by 24%, 26% and 26% of their mean size; the sign is right in 20, 19 and 20 of 20.", "Whether a crystal, alloy or strained film is ferroelectric when cold, in r²SCAN+rVV10, PBEsol and the LDA: it's right in 17, 15 and 17 of 19 (mark 80%). That passes.", "SrTiO₃'s permittivity between ±1 MV/cm at room temperature, from a fit that is probably extrapolated, and which of two directions in rutile a field lowers more, in r²SCAN+rVV10, PBEsol and the LDA: 1 value is off by 39%, 54% and 17%, or with signs 39%, 54% and 17% (mark 30%); the sign is right in 1, 1 and 1 of 1 (mark 100%). That misses.", "Undoped oxides' soft modes at room temperature, in r²SCAN+rVV10, PBEsol and the LDA: 11 values are off by a mean 17%, 27% and 15%, or with signs −14%, −27% and −9% (mark 15%). That misses.", "Undoped oxides' lattice constants at room temperature, in r²SCAN+rVV10, PBEsol and the LDA: 12 values are off by a mean 0.2%, 0.3% and 1.2%, or with signs −0.2%, −0.3% and −1.2% (mark 0.5%). That passes.", "Undoped oxides' optical permittivity, which for the first method is PBEsol's on its structure, in r²SCAN+rVV10, PBEsol and the LDA: 7 values are off by a mean 15%, 16% and 15%, or with signs 15%, 16% and 15% (mark 10%). That misses.", "Undoped oxides' gaps, mostly optical ones, in HSE06, the dielectric-dependent hybrid, r²SCAN+rVV10, PBEsol and the LDA: 18 values are off by a mean 8%, 6%, 29%, 42% and 40%, or with signs −2.6%, 3.0%, −29%, −42% and −40% (mark 10%); 11 changes are off by 38%, 20%, 38%, 48% and 43% of their mean size (mark 50%); the sign is right in 10, 11, 10, 9 and 10 of 11 (mark 80%). That passes.", "No superlattice has a check against measurements.", "Undoped SrTiO₃ is slightly ferroelectric here in r²SCAN+rVV10 and PBEsol, but not in the LDA, so a change that undoes this can raise its permittivity. The real crystal isn't polar even when cold, because of its ions' quantum motion, which is left out here.", "A ferroelectric cell's permittivity is that of one frozen domain. So a dopant or strain that makes it more polar can lower it here, and yet raise it at room temperature, by bringing the Curie point nearer. No such permittivity has a check against measurements.", "A finer k-mesh moved a soft mode's force constant by up to 0.1 eV/Å² in rutile, anatase and SrTiO₃, which is about 3% of a permittivity of 100, and 30% of one of 1,000. Equivalent axes can differ by as much. Four cases were repeated whole on finer meshes, which moved their gaps by under 1%.", "In the first 63 repeats in Quantum ESPRESSO, with other potentials, PBEsol's 1/ε differed by a median 3%. Soft crystals differed more: KTaO₃'s permittivity was about 330 here and 2,500 there, and BaO's 109 and 75.", "The learned potential slightly favours polar forms. Of the first 135 cells that were searched again from another seed, two ended lower, by 1 and 4 meV per formula unit. "], "doubts": ["Some of these results are doubtful; see the notes after them."], "static_permittivity_normal_to_the_layers": {"r²SCAN+rVV10": 214, "PBEsol": 195, "LDA": 162}, "static_permittivity_along_a_b_c": {"r²SCAN+rVV10": [482, 482, 482], "PBEsol": [441, 367, 487], "LDA": [244, 197, 188]}, "mean_static_permittivity": {"r²SCAN+rVV10": 482, "PBEsol": 431, "LDA": 210}, "principal_static_permittivities": {"r²SCAN+rVV10": [214, 620, 620], "PBEsol": [190, 497, 610], "LDA": [160, 195, 273]}, "optical_permittivity_along_a_b_c": {"PBEsol on the r²SCAN+rVV10 structure": [5.89, 5.89, 5.89], "PBEsol": [5.86, 5.85, 5.86], "LDA": [5.88, 5.9, 5.93]}, "normal to the layers": {"static_permittivity's_numerical_range": {"r²SCAN+rVV10": [194, 238], "PBEsol": [176, 220], "LDA": [148, 185]}, "permittivity_between_fields_of_±1_MV_per_cm": {"r²SCAN+rVV10": 190, "PBEsol": 244, "LDA": 162}, "polarisation_gained_in_each_field_uC_per_cm2": {"r²SCAN+rVV10": [12.11, 21.33], "PBEsol": [10.55, 32.43], "LDA": [12.71, 15.89]}, "energy_stored_in_each_field_J_per_cm3": {"r²SCAN+rVV10": [5.25, 9.66], "PBEsol": [4.58, 13.99], "LDA": [6.17, 7.93]}}, "soft_mode_along_a_b_c_per_cm": {"r²SCAN+rVV10": [33, 33, 33], "PBEsol": [31, 26, 26], "LDA": [75, 75, 92]}, "its_share_of_the_ions'_permittivity": {"r²SCAN+rVV10": [0.22, 0.22, 0.22], "PBEsol": [0.24, 0.12, 0.39], "LDA": [0.73, 0.12, 0.45]}, "the_cell's_lowest_and_highest_optical_vibration_per_cm": {"PBEsol": [26, 818]}, "gap_eV": {"r²SCAN+rVV10": 2.59, "PBEsol": 2.26, "LDA": 2.23, "HSE06": 3.71, "dielectric-dependent hybrid": 3.72}, "dielectric-dependent_hybrid's_share_of_exact_exchange": 0.17, "space_group": {"r²SCAN+rVV10": "R3, whose arrangement is itself polar", "PBEsol": "P1, with a polar distortion", "LDA": "P1, with a polar distortion"}, "a_b_c_A": {"r²SCAN+rVV10": [3.975, 3.975, 3.974], "PBEsol": [3.966, 3.968, 3.968], "LDA": [3.92, 3.925, 3.947]}, "angles_deg": {"r²SCAN+rVV10": [89.9, 89.9, 89.9], "PBEsol": [89.9, 89.9, 89.9], "LDA": [90.0, 89.9, 89.9]}, "volume_per_formula_unit_A3": {"r²SCAN+rVV10": 62.8, "PBEsol": 62.44, "LDA": 60.73}, "mean_polar_shift_of_Ti_along_a_b_c_A": {"r²SCAN+rVV10": [0.016, 0.017, 0.015], "PBEsol": [0.028, 0.034, 0.03], "LDA": [0.002, 0.019, 0.007]}, "polarisation_of_the_ions'_shifts_by_formal_charges_uC_per_cm2": {"r²SCAN+rVV10": 5.1, "PBEsol": 9.1, "LDA": 4.0}, "mean_angle_at_the_anions_that_join_octahedra_deg": {"r²SCAN+rVV10": 172.8, "PBEsol": 170.6, "LDA": 169.8}, "what_explains_them_in_r²SCAN+rVV10": {"by_element": {"Sr": {"mean_bond_A": 2.775, "shortest_bond_A": 2.642, "coordination": 11.3, "largest_shift_A": 0.14, "mean_PBEsol_born_charge_along_a_b_c_e": [2.55, 2.55, 2.55]}, "Ba": {"mean_bond_A": 2.83, "shortest_bond_A": 2.743, "coordination": 11.8, "largest_shift_A": 0.02, "mean_PBEsol_born_charge_along_a_b_c_e": [2.75, 2.75, 2.75]}, "Ti": {"mean_bond_A": 1.963, "shortest_bond_A": 1.928, "coordination": 6.0, "largest_shift_A": 0.09, "mean_PBEsol_born_charge_along_a_b_c_e": [6.97, 6.97, 6.97]}, "Zr": {"mean_bond_A": 2.073, "shortest_bond_A": 2.059, "coordination": 6.0, "largest_shift_A": 0.04, "mean_PBEsol_born_charge_along_a_b_c_e": [6.77, 6.77, 6.77]}, "O": {"largest_shift_A": 0.2, "mean_PBEsol_born_charge_along_a_b_c_e": [-3.17, -3.17, -3.17]}}, "framework's_bonds": {"ideal": 48, "lost": 0, "new": 0}, "valence_edge": {"over_the_mean_potential_at_the_oxygen_cores_eV": 122.04, "elements'_shares": {"O": 0.98}}, "conduction_edge": {"over_the_mean_potential_at_the_oxygen_cores_eV": 124.64, "elements'_shares": {"Ti": 0.86, "Zr": 0.07}}}, "changes": {"from": "perovskite SrTiO₃, stress-free", "1000 over the mean static permittivity": {"r²SCAN+rVV10": 0.6, "PBEsol": -0.8, "LDA": 3.3, "methods_agree_on_the_sign": "no"}, "the gap, in eV": {"r²SCAN+rVV10": 0.21, "PBEsol": 0.14, "LDA": 0.25, "HSE06": 0.22, "dielectric-dependent hybrid": 0.3, "methods_agree_on_the_sign": "yes"}}, "r²SCAN+rVV10_structure": {"cell_A": [[3.973, -3.973, 0.0], [3.98, 3.981, 7.953], [-3.973, -3.973, 7.945]], "fractional_positions": {"Sr": "0.5000 0.0140 0.4953; 0.5000 0.2565 0.7478; 0.0000 0.0140 0.9953; 0.0000 0.2565 0.2478; 0.9999 0.4945 0.5018; 0.4999 0.4945 0.0018", "Ba": "0.9999 0.7461 0.7513; 0.4999 0.7461 0.2513", "Ti": "0.0000 0.1331 0.6222; 0.9999 0.3760 0.8746; 0.5000 0.1331 0.1222; 0.4999 0.3760 0.3746; 0.4999 0.6203 0.6265; 0.9999 0.6203 0.1265", "Zr": "0.4999 0.8776 0.8741; 0.9999 0.8776 0.3741", "O": "0.0299 0.0088 0.5012; 0.2293 0.0089 0.7597; 0.9757 0.2514 0.7500; 0.7418 0.0085 0.7303; 0.5299 0.0088 0.0012; 0.2418 0.0085 0.2303; 0.7293 0.0089 0.2597; 0.4757 0.2514 0.2500; 0.2626 0.2516 0.5114; 0.7613 0.2513 0.4873; 0.5209 0.4931 0.5029; 0.2407 0.4928 0.7418; 0.7392 0.4931 0.7623; 0.4879 0.7407 0.7486; 0.2613 0.2513 0.9873; 0.0209 0.4931 0.0029; 0.2392 0.4931 0.2623; 0.9879 0.7407 0.2486; 0.2625 0.7406 0.4995; 0.7626 0.2516 0.0114; 0.7407 0.4928 0.2418; 0.7487 0.7411 0.5113; 0.2487 0.7411 0.0113; 0.7625 0.7406 0.9995"}}, "notes_on_the_results": {"doubts": ["The cell has a polar distortion in PBEsol and the LDA but not in r²SCAN+rVV10, so their static permittivities may lie on opposite sides of a polar instability.", "In PBEsol a field of 1 MV/cm seems to switch the cell to another polarisation or form, which may even lie slightly lower, so the permittivity between the fields includes that jump, and may not be reversible.", "In r²SCAN+rVV10, PBEsol and the LDA the cell is polar, so its permittivity may be a frozen ferroelectric's, and far from that at room temperature.", "In PBEsol a vibration is so flat that the space group, and the directions of any tilts or polarisation, aren't settled."]}, "run_times": ["a search with the learned potential PET-MAD, 3 runs (20 to 40 atoms): 70 to 226 s each on 16 vCPUs (AMD EPYC, Intel Xeon).", "PBEsol relaxation in VASP, 2 runs (40 atoms): 863 to 1,224 s each on 32 vCPUs (AMD EPYC).", "PBEsol forces on displaced atoms in VASP, 14 runs (40 atoms): 1,148 to 3,526 s each on 32 vCPUs (AMD EPYC, Intel Xeon).", "r²SCAN+rVV10 relaxation in VASP, 2 runs (40 atoms): 1,220 to 1,532 s each on 32 vCPUs (AMD EPYC).", "PBEsol permittivity and Born charges by perturbation theory in VASP, 2 runs (40 atoms): 1,658 to 2,289 s each on 32 vCPUs (AMD EPYC, Intel Xeon).", "r²SCAN+rVV10 forces on displaced atoms in VASP, 5 runs (40 atoms): 929 to 1,597 s each on 32 vCPUs (AMD EPYC, Intel Xeon).", "LDA relaxation in VASP (40 atoms): 1,051 s on 32 vCPUs (Intel Xeon).", "LDA forces on displaced atoms in VASP, 4 runs (40 atoms): 561 to 1,612 s each on 32 vCPUs (AMD EPYC).", "r²SCAN+rVV10 relaxation under constant forces in VASP, 4 runs (40 atoms): 1,028 to 2,358 s each on 32 vCPUs (AMD EPYC, Intel Xeon).", "r²SCAN+rVV10 levels on a fine mesh in VASP (40 atoms): 1,068 s on 32 vCPUs (AMD EPYC).", "PBEsol relaxation under constant forces in VASP, 3 runs (40 atoms): 520 to 1,364 s each on 32 vCPUs (Intel Xeon).", "PBEsol levels on a fine mesh in VASP, 2 runs (40 atoms): 436 to 772 s each on 32 vCPUs (AMD EPYC, Intel Xeon).", "LDA permittivity and Born charges by perturbation theory in VASP (40 atoms): 3,068 s on 32 vCPUs (AMD EPYC).", "LDA relaxation under constant forces in VASP, 2 runs (40 atoms): 511 to 727 s each on 32 vCPUs (AMD EPYC, Intel Xeon).", "LDA levels on a fine mesh in VASP (40 atoms): 542 s on 32 vCPUs (AMD EPYC).", "HSE06 single point in VASP, 3 runs (20 to 40 atoms): 317 to 1,115 s each on 32 vCPUs (AMD EPYC).", "dielectric-dependent hybrid single point in VASP (40 atoms): 989 s on 32 vCPUs (AMD EPYC).", "PBEsol relaxation in VASP, 6 runs (20 atoms): 125 to 1,376 s each on 16 vCPUs (AMD EPYC, Intel Xeon).", "PBEsol forces on displaced atoms in VASP, 3 runs (20 atoms): 1,087 to 1,289 s each on 16 vCPUs (AMD EPYC).", "r²SCAN+rVV10 relaxation in VASP, 4 runs (20 atoms): 293 to 1,271 s each on 16 vCPUs (AMD EPYC, Intel Xeon).", "PBEsol permittivity and Born charges by perturbation theory in VASP, 2 runs (20 atoms): 784 to 1,308 s each on 16 vCPUs (AMD EPYC).", "r²SCAN+rVV10 forces on displaced atoms in VASP, 5 runs (20 atoms): 593 to 1,099 s each on 16 vCPUs (AMD EPYC).", "LDA relaxation in VASP, 2 runs (20 atoms): 296 to 856 s each on 16 vCPUs (AMD EPYC).", "LDA forces on displaced atoms in VASP, 3 runs (20 atoms): 135 to 508 s each on 16 vCPUs (AMD EPYC).", "PBEsol levels on a fine mesh in VASP, 2 runs (20 atoms): 147 to 176 s each on 16 vCPUs (AMD EPYC, Intel Xeon)."]}